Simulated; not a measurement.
{"material": "ZnO with Li on 4.17% of the cation sites and Ga on 4.17% of the cation sites, stress-free", "series": ["ZnO with 2 Li on cation sites and 2 X on cation sites, in a cell of 48 formula units, stress-free: the element X changes", "ZnO with n Li on cation sites and n Ga on cation sites, in a cell of 48 formula units, stress-free: the number n changes"], "method": "Plane-wave PAW DFT in our DFT code, with static nuclei, in a neutral periodic cell of 48 formula units, Zn44Li2Ga2O48. Structures were searched with the learned potential PET-MAD, which also proposed the steps, and relaxed on r²SCAN+rVV10's forces at the k-point (¼, ¼, ¼). Values in r²SCAN, PBEsol and LDA are each relaxed again in that functional, on its own lattice, and HSE06's are single points on the r²SCAN+rVV10 structures. Energies, gaps and charges are taken on four k-points that include Γ, after a search for lower electronic states, which also tries spin in the main method, and in the others if the gap is narrow. A gap is between the last filled and the first empty level there, a defect's included. The smooth cutoff is centred at 570 eV, or 510 eV in HSE06. The cell's size and c/a are free, and it keeps its hexagonal shape. The cations are in one fixed quasi-random arrangement. Coordinations are Hoppe's effective ones, with their weighted bond lengths. The dopants' and vacancies' sites aren't searched again in the reversed state, so it can differ in energy. Uniform reversal is a climbing elastic band on which the columns of atoms along c are held in step. The atoms are otherwise free. A barrier is its top over the starting state. That top wasn't tested for a second unstable direction, so a lower way may lie beside it. The polarisation is half the charge that a reversal moves along c, by Berry phases. Those phases, and the images' and the reversed state's energies, are at (¼, ¼, ¼). The steepest slope is the field along c at which the band's own path would run downhill throughout. Nothing is relaxed in a field, so it only estimates the intrinsic coercive field. Real films switch by nuclei and moving walls, at lower fields. The free path holds no atoms, and its barrier depends on the cell's size. It was searched with PET-MAD, on which its way between the saddles rests. The other methods have only the saddle that is highest in the main one.", "known_errors": ["The checks against measurements give mean differences, for r²SCAN+rVV10 unless another method is named. Our marks were set beforehand. A value's is in brackets, and changes between compositions or stresses have to be within 50% of their size, with 80% going the right way.", "The polarisation, against the remanent one of AlScN, AlBN, AlYN, AlGdN, GaScN and ZnMgO films: 7% off on 15 values (mark 10%); the changes are 37% off; 6 of 6 go the right way. This met our marks.", "The steepest slope of a uniform reversal's energy against its polarisation, in stress-free cells, against alloy films' coercive fields: 4.0 times as large on 9 values (mark 50%). This missed our marks. In clamped AlScN it's 6 times. Films switch by nuclei and moving walls.", "That slope's relative changes, against those of coercive fields: the changes are 39% off; 12 of 14 go the right way. This met our marks.", "Barriers have no measured values. Other dopants weren't checked, nor the effects of vacancies.", "VASP's r²SCAN+rVV10 differs by 1% on 6 barriers (of 228 meV per formula unit on average).", "In undoped crystals, on 24 barriers (of 409 meV per formula unit on average), the differences from the RPA are 3% for r²SCAN+rVV10, 4% for r²SCAN, 8% for PBEsol, 4% for LDA and 2% for HSE06.", "The free path is searched twice, the second time harder, and the lower sound one is kept. ", "Our DFT code warns that the Berry phases' mesh is coarse, but 2×2×4 k-points changed 7 polarisations by 0.2% at most.", "Another quasi-random arrangement of the dopants changed 12 uniform barriers by 4% on average, and 19 meV per formula unit at most."], "starting_state": {"r²SCAN+rVV10": {"a_A": 3.22, "c_A": 5.181, "c_over_a": 1.609, "mean_u": 0.38, "least_and_most_buckling_of_a_column_A": [0.6, 0.67], "volume_per_cation_site_A3": 23.26, "by_element": {"Zn": {"coordination": 4.0, "bond_A": 1.965, "bader_charge_e": 1.29}, "Li": {"coordination": 4.0, "bond_A": 1.962, "bader_charge_e": 0.89}, "Ga": {"coordination": 4.0, "bond_A": 1.863, "bader_charge_e": 1.91}, "O": {"coordination": 4.0, "bond_A": 1.96, "bader_charge_e": -1.3}}}, "gap_eV": {"r²SCAN+rVV10": 1.22, "HSE06": 2.54}}, "uniform_reversal": {"by the layered hexagonal structure": {"motion": "Each buckled layer flattens, and buckles the other way.", "barrier_meV_per_formula_unit": {"r²SCAN+rVV10": 96.6, "r²SCAN": 107.6, "PBEsol": 109.5, "LDA": 110.6, "HSE06": 119.6}, "polarisation_uC_per_cm2": {"r²SCAN+rVV10": 85.5, "r²SCAN": 85.0, "PBEsol": 85.7, "LDA": 88.3}, "steepest_slope_as_a_field_there_and_back_MV_per_cm": {"r²SCAN+rVV10": [17.1, 16.7], "r²SCAN": [18.3, 17.9], "PBEsol": [18.6, 17.7], "LDA": [19.1, 18.6]}, "reversed_state's_energy_meV_per_formula_unit": {"r²SCAN+rVV10": -0.5, "r²SCAN": -0.4, "PBEsol": -0.3, "LDA": -0.5}, "r²SCAN+rVV10": {"anions'_mean_travel_against_the_cations_A": 1.243, "effective_charge_of_an_anion_over_that_travel_e": -2.0, "images": {"charge_switched_uC_per_cm2": [0.0, 6.5, 14.5, 24.7, 38.9, 57.7, 79.6, 111.4, 131.5, 146.4, 156.8, 164.6, 171.1], "energy_meV_per_formula_unit": [0.0, 6.9, 25.1, 49.7, 75.5, 92.9, 97.0, 91.7, 74.3, 48.3, 24.2, 6.3, -0.5], "largest_force_left_eV_per_A": 0.03}}, "top": {"r²SCAN+rVV10": {"a_A": 3.403, "c_A": 4.438, "c_over_a": 1.304, "mean_u": 0.4928, "least_and_most_buckling_of_a_column_A": [0.03, 0.04], "volume_per_cation_site_A3": 22.26, "by_element": {"Zn": {"coordination": 4.4, "bond_A": 2.019, "bader_charge_e": 1.31}, "Li": {"coordination": 4.1, "bond_A": 2.018, "bader_charge_e": 0.9}, "Ga": {"coordination": 4.7, "bond_A": 1.928, "bader_charge_e": 1.94}, "O": {"coordination": 4.4, "bond_A": 2.014, "bader_charge_e": -1.32}}}, "gap_eV": {"r²SCAN+rVV10": 1.35, "HSE06": 2.62}}}}, "lowest_free_path_found": {"search": "PET-MAD relaxed 10 paths, towards 1 reversed state. The one that was kept, by its r²SCAN+rVV10 top, began as the route by the layered hexagonal structure, taken by single columns. It has 18 high summits in PET-MAD, of which r²SCAN+rVV10 refined 1.", "barrier_meV_per_formula_unit": {"r²SCAN+rVV10": 62.1, "r²SCAN": 57.2, "PBEsol": 55.4, "LDA": 62.4, "HSE06": 51.0}, "r²SCAN+rVV10": {"barrier_eV_per_cell": 2.98, "barrier_over_the_lowest_uniform_one": 0.64, "columns_at_the_top": {"under a fifth of the way": 7, "on their way": 1, "over four fifths of the way": 16}}, "top": {"r²SCAN+rVV10": {"a_A": 3.247, "c_A": 5.195, "c_over_a": 1.6, "mean_u": 0.5421, "least_and_most_buckling_of_a_column_A": [-0.69, 0.63], "volume_per_cation_site_A3": 23.72, "by_element": {"Zn": {"coordination": 3.9, "bond_A": 1.962, "bader_charge_e": 1.29}, "Li": {"coordination": 3.8, "bond_A": 1.954, "bader_charge_e": 0.89}, "Ga": {"coordination": 4.0, "bond_A": 1.86, "bader_charge_e": 1.91}, "O": {"coordination": 3.9, "bond_A": 1.956, "bader_charge_e": -1.3}}}, "gap_eV": {"r²SCAN+rVV10": 1.22, "HSE06": 2.55}}}, "changes": {"from": "ZnO, stress-free", "the barrier to uniform reversal by the layered hexagonal structure, in meV per formula unit": {"r²SCAN+rVV10": -11.0, "r²SCAN": -11.2, "PBEsol": -12.2, "LDA": -13.8, "HSE06": -11.6, "methods_agree_on_the_sign": "yes"}, "the barrier on the lowest free path found, in meV per formula unit": {"r²SCAN+rVV10": -4.8, "r²SCAN": -4.7, "PBEsol": -4.4, "LDA": -4.8, "HSE06": -4.7, "methods_agree_on_the_sign": "yes"}, "the polarisation that reverses by the layered hexagonal structure, in μC/cm²": {"r²SCAN+rVV10": 0.1, "r²SCAN": 0.1, "PBEsol": 0.1, "LDA": 0.0, "methods_agree_on_the_sign": "too close to tell"}}, "r²SCAN+rVV10_structure_at_the_top_by_the_layered_hexagonal_structure": {"cell_A": [[10.21, 0.0, 0.0], [0.0, 11.789, 0.0], [0.0, 0.0, 8.876]], "fractional_positions": {"Zn": "0.0020 0.9995 0.9719; 0.1688 0.2477 0.9720; 0.9998 0.1665 0.2218; 0.1665 0.4150 0.2182; 0.0024 0.9995 0.4717; 0.1695 0.2477 0.4715; 0.0002 0.1667 0.7217; 0.1675 0.4153 0.7252; 0.9993 0.4996 0.9722; 0.1659 0.7524 0.9718; 0.0007 0.6665 0.2223; 0.1703 0.9194 0.2300; 0.9999 0.4992 0.4715; 0.1669 0.7516 0.4718; 0.0012 0.6659 0.7215; 0.1698 0.9187 0.7136; 0.3335 0.0009 0.9695; 0.4983 0.2517 0.9634; 0.3363 0.1642 0.2295; 0.5003 0.4161 0.2165; 0.4980 0.2525 0.4799; 0.3361 0.1653 0.7143; 0.3349 0.4984 0.9666; 0.4993 0.7521 0.9677; 0.3330 0.6665 0.2176; 0.4975 0.9184 0.2298; 0.4995 0.7509 0.4758; 0.3326 0.6656 0.7260; 0.4975 0.9193 0.7139; 0.6646 0.0002 0.9719; 0.8327 0.2488 0.9719; 0.6642 0.1672 0.2216; 0.8318 0.4168 0.2218; 0.6640 0.0005 0.4717; 0.8326 0.2489 0.4716; 0.6639 0.1680 0.7217; 0.8328 0.4160 0.7218; 0.6645 0.4976 0.9597; 0.8348 0.7517 0.9680; 0.8326 0.9180 0.2222; 0.6637 0.4981 0.4839; 0.8339 0.7513 0.4758; 0.6669 0.6660 0.7240; 0.8330 0.9191 0.7216", "Li": "0.3337 0.0009 0.4737; 0.4996 0.4159 0.7277", "Ga": "0.3349 0.4990 0.4764; 0.6667 0.6653 0.2202", "O": "0.9999 0.9991 0.2184; 0.1669 0.2500 0.2188; 0.0002 0.1675 0.4676; 0.1734 0.4203 0.4673; 0.9997 0.9999 0.7181; 0.1664 0.2504 0.7176; 0.0002 0.1669 0.9688; 0.1686 0.4183 0.9686; 0.0001 0.4996 0.2197; 0.1673 0.7498 0.2190; 0.9993 0.6665 0.4672; 0.1674 0.9157 0.4697; 0.0005 0.4993 0.7168; 0.1675 0.7488 0.7176; 0.9995 0.6664 0.9695; 0.1656 0.9156 0.9668; 0.3344 0.9993 0.2093; 0.5005 0.2514 0.2178; 0.3345 0.1674 0.4683; 0.4944 0.4220 0.4606; 0.3339 0.0002 0.7270; 0.5004 0.2529 0.7186; 0.3339 0.1684 0.9684; 0.4980 0.4195 0.9756; 0.3317 0.5007 0.2357; 0.5064 0.7451 0.2182; 0.3345 0.6600 0.4663; 0.4999 0.9140 0.4685; 0.3326 0.5004 0.7001; 0.5018 0.7475 0.7185; 0.3335 0.6643 0.9698; 0.5014 0.9146 0.9681; 0.6660 0.9996 0.2184; 0.8326 0.2507 0.2180; 0.6656 0.1678 0.4675; 0.8317 0.4172 0.4668; 0.6667 0.0002 0.7180; 0.8333 0.2502 0.7184; 0.6660 0.1669 0.9688; 0.8326 0.4170 0.9698; 0.6671 0.5068 0.2180; 0.8265 0.7461 0.2179; 0.6669 0.6659 0.4500; 0.8330 0.9163 0.4669; 0.6675 0.5029 0.7191; 0.8314 0.7492 0.7189; 0.6670 0.6664 0.9864; 0.8332 0.9166 0.9697"}}, "run_times": ["one route's r²SCAN+rVV10 relaxations and elastic bands in our DFT code, with starts and steps from PET-MAD (96 atoms): 1,043 s on 8 vCPUs (Intel Xeon).", "a search for paths with PET-MAD, and its r²SCAN+rVV10 saddles in our DFT code, 2 runs (96 atoms): 2,173 to 3,465 s each on 16 vCPUs (AMD EPYC, Intel Xeon).", "r²SCAN+rVV10 single points in our DFT code, with a search for lower electronic states and Bader charges (96 atoms): 925 s on 8 vCPUs (Intel Xeon).", "the phases, bands and saddle relaxed again in r²SCAN, in our DFT code, with steps from PET-MAD (96 atoms): 455 s on 8 vCPUs (Intel Xeon).", "r²SCAN single points in our DFT code, with a search for lower electronic states (96 atoms): 156 s on 8 vCPUs (AMD EPYC).", "the phases, bands and saddle relaxed again in PBEsol, in our DFT code, with steps from PET-MAD (96 atoms): 580 s on 8 vCPUs (Intel Xeon).", "PBEsol single points in our DFT code, with a search for lower electronic states (96 atoms): 311 s on 8 vCPUs (Intel Xeon).", "the phases, bands and saddle relaxed again in LDA, in our DFT code, with steps from PET-MAD (96 atoms): 374 s on 8 vCPUs (Intel Xeon).", "LDA single points in our DFT code, with a search for lower electronic states (96 atoms): 305 s on 8 vCPUs (Intel Xeon).", "HSE06 single points in our DFT code, with a search for lower electronic states (96 atoms): 42 s on one H100.", "r²SCAN+rVV10 single points in our DFT code, with a search for lower electronic states and Berry phases (96 atoms): 137 s on 8 vCPUs (AMD EPYC).", "r²SCAN single points in our DFT code, with a search for lower electronic states and Berry phases (96 atoms): 233 s on 8 vCPUs (Intel Xeon).", "PBEsol single points in our DFT code, with a search for lower electronic states and Berry phases (96 atoms): 270 s on 8 vCPUs (Intel Xeon).", "LDA single points in our DFT code, with a search for lower electronic states and Berry phases (96 atoms): 183 s on 8 vCPUs (AMD EPYC)."]}